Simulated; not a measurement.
{"formula": "Re2O7", "space_group": "P2_12_12_1", "property": "relaxed structure and ground state", "method": {"name": "r²SCAN", "program": "VASP 6.6.1", "in_general": "The crystal is relaxed with density functional theory in VASP, a plane-wave PAW code, using r²SCAN, a meta-GGA functional, with spin. DFT starts from a learned potential's guess (PET-MAD or PET-OMat) where that lies near the starting structure, and from the starting structure too where the guess goes far. A few collinear magnetic orders are tried wherever a moment survives, and the relaxation keeps the starting symmetry unless such an order lowers it. All this is at 0 K, for perfectly ordered crystals, without zero-point energy, spin–orbit coupling, a Hubbard U or long-range dispersion forces. VASP gives the energies, forces and stresses, and our own optimiser moves the atoms and the cell, with the stress corrected for the finite cutoff."}, "values": {"volume_Å3_per_atom": 14.71, "density_g_per_cm3": 6.08, "formation_energy_eV_per_atom": -1.636, "cohesive_energy_eV_per_atom": 5.46, "band_gap_eV": 3.21, "least_direct_gap_eV": 3.21, "magnetic_order": "none"}, "structure": {"cell": {"a": 5.472, "b": 12.578, "c": 15.384}, "sites": [["Re", "4a", 0.0633, 0.2336, 0.1375], ["Re", "4a", 0.064, 0.473, 0.867], ["Re", "4a", 0.1737, 0.0254, 0.8585], ["Re", "4a", 0.1856, 0.7822, 0.137], ["O", "4a", 0.0038, 0.2589, 0.272], ["O", "4a", 0.0102, 0.5019, 0.7342], ["O", "4a", 0.0151, 0.2118, 0.0304], ["O", "4a", 0.0063, 0.4434, 0.9725], ["O", "4a", 0.0469, 0.742, 0.0442], ["O", "4a", 0.0286, 0.9888, 0.9511], ["O", "4a", 0.0557, 0.2898, 0.6507], ["O", "4a", 0.0696, 0.0486, 0.3481], ["O", "4a", 0.2257, 0.082, 0.6314], ["O", "4a", 0.2317, 0.8396, 0.3614], ["O", "4a", 0.2397, 0.4229, 0.3743], ["O", "4a", 0.2388, 0.6316, 0.3365], ["O", "4a", 0.2401, 0.8724, 0.6647], ["O", "4a", 0.2574, 0.3389, 0.137]], "relaxed_in": "r²SCAN", "starting_structure": "a measured one from the Crystallography Open Database", "before_relaxation": {"space_group": "P2_12_12_1", "cell": {"a": 5.448, "b": 12.508, "c": 15.196}, "sites": [["Re", "4a", 0.0629, 0.2326, 0.1363], ["Re", "4a", 0.0656, 0.4749, 0.8697], ["Re", "4a", 0.1745, 0.0262, 0.8573], ["Re", "4a", 0.192, 0.7803, 0.1365], ["O", "4a", 0.011, 0.2522, 0.2725], ["O", "4a", 0.013, 0.5006, 0.7349], ["O", "4a", 0.017, 0.2157, 0.0273], ["O", "4a", 0.019, 0.4482, 0.9747], ["O", "4a", 0.033, 0.7372, 0.0437], ["O", "4a", 0.037, 0.9853, 0.9504], ["O", "4a", 0.042, 0.2904, 0.65], ["O", "4a", 0.079, 0.052, 0.3421], ["O", "4a", 0.217, 0.0837, 0.6313], ["O", "4a", 0.231, 0.8386, 0.3622], ["O", "4a", 0.234, 0.4191, 0.3822], ["O", "4a", 0.238, 0.6261, 0.3375], ["O", "4a", 0.245, 0.8753, 0.6628], ["O", "4a", 0.25, 0.3394, 0.1359]]}}, "measured": ["Measured at an unlisted temperature: a = 5.448 Å, b = 12.508 Å and c = 15.196 Å (Krebs et al., Inorganic Chemistry 8, 436, 1969; COD 4343785). The relaxed volume is 2.2% larger. In the measured cell, the relaxed fractional coordinates put every atom within 0.14 Å of its measured place."], "notes_on_the_results": {"notes": ["Relaxed Re₂O₇: space group P2_12_12_1, 72 atoms in the primitive cell, 14.71 Å³ per atom, 6.08 g/cm³", "Neighbours: Re1 and Re2 have 6 O (3 at 1.69 to 1.76 and 3 at 2.09 to 2.15 Å) [ReO₆ octahedron, uneven bonds, angles 77 to 103°]. Re3 and Re4 have 4 O at 1.69 to 1.78 Å [ReO₄ tetrahedron]. O1, O2, O9, O10, O12 and O13 have 2 Re (1 at 1.76 to 1.78 and 1 at 2.09 to 2.15 Å) (147 to 153° apart). O3, O4, O5, O6, O7, O8, O11 and O14 have 1 Re at 1.69 to 1.70 Å. The shortest Re–Re distance is 3.71 Å.", "The strongest bonds, judged by their lengths, form layers, and the shortest contact between those is O–O at 2.99 Å.", "Formation energy: −1.636 eV per atom, from hcp Re (space group P6_3/mmc) and O₂ molecules.", "Cohesive energy: 5.46 eV per atom, from free atoms. The elements' own are Re 7.39, O 2.81.", "Magnetism: no moments survive from a start with parallel spins.", "Band gap (r²SCAN): 3.21 eV, direct, at Γ."]}, "run_times": {"this_calculation": ["The learned potential PET-MAD, first guess at the structure, which DFT may not use (72 atoms): 17 s on 4 vCPUs (Intel Xeon).", "VASP, r²SCAN single point (72 atoms, 6 k-points, spin-polarised, light settings): 67 min on 16 vCPUs (Intel Xeon).", "The learned potential PET-OMat, finite-difference Hessian to precondition DFT's relaxation, 2 runs (72 atoms): 21 to 24 s each on 4 vCPUs (Intel Xeon).", "VASP, r²SCAN relaxation (72 atoms, 6 k-points, 10 steps): 1.9 h on 16 vCPUs (Intel Xeon).", "VASP, r²SCAN relaxation (72 atoms, 20 k-points, 3 steps): 44 min on 32 vCPUs (AMD EPYC).", "VASP, r²SCAN single point with band energies (72 atoms, 12 k-points, bands at 47 k-points): 2.7 h on 16 vCPUs (AMD EPYC).", "Together these used 115 vCPU-hours."]}}